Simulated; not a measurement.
{"formula": "La3AlS6", "space_group": "Cmc2_1", "property": "Seebeck coefficient against doping and temperature", "of": {"carriers": "holes"}, "method": {"name": "Boltzmann equation at a constant relaxation time, on HSE06's bands with spin–orbit coupling, as our own script fitted them to its levels and r²SCAN's", "program": "The DFT code and BoltzTraP2 26.3.1", "known_error": "In our only tests with gaps over 1 eV in r²SCAN, on three oxides and TiCoSb, whose gaps reach 2.2 eV, it fell short of all 14 measured coefficients, typically by a third."}, "notes": ["BoltzTraP2 interpolated the bands from 162 k-points that symmetry leaves distinct, and misses further points near the edges by about 1 meV.", "Each mass is that of one parabolic band with as many holes and the same conductivity or Seebeck coefficient.", "While one sign of carrier conducts, the coefficient depends on how the relaxation time changes with energy, and not on its length. The second set of values has scattering in proportion to the density of states, which in doped crystals missed measurements by more, nearly always falling short, and sometimes had the wrong sign.", "The highest power factor is sought among the dopings of 10¹⁷ to 10²¹ per cm³ that give the coefficient the carriers' own sign, and leave the Fermi level within 0.5 eV of the gap.", "Doping only moves the Fermi level in the static crystal's bands, which is crude at 10²¹ per cm³. Phonon drag and polarons are left out, and whether the crystal can be so doped or so heated isn't calculated.", "The remaining notes are on the crystal's structure and ground state.", "The gap in r²SCAN+rVV10 is typically 20 to 30% too narrow, by our tests."], "caution": "Some of these results are doubtful; see the notes after them.", "values": {"net_doping_per_cm3": [1e+18, 1e+19, 1e+20, 1e+21], "seebeck_coefficient_microvolt_per_K": {"300 K": [572, 375, 187, 39], "600 K": [651, 453, 257, 81], "900 K": [696, 498, 301, 117]}, "seebeck_coefficient_with_scattering_by_density_of_states_microvolt_per_K": {"300 K": [511, 316, 142, 16], "600 K": [611, 413, 221, 37], "900 K": [655, 456, 260, 65]}, "seebeck_coefficient_by_axis_microvolt_per_K": {"a": {"300 K": [529, 331, 136, 59], "600 K": [622, 425, 235, 192], "900 K": [745, 548, 360, 234]}, "b": {"300 K": [550, 352, 159, -19], "600 K": [610, 412, 214, 72], "900 K": [687, 490, 296, 175]}, "c": {"300 K": [578, 381, 194, 40], "600 K": [656, 457, 261, 76], "900 K": [694, 495, 297, 105]}}, "conductivity_over_relaxation_time_1e18_per_ohm_m_s": {"300 K": [0.024, 0.24, 2.3, 17], "600 K": [0.02, 0.2, 1.9, 15], "900 K": [0.016, 0.16, 1.6, 12]}, "conductivity_over_relaxation_time_by_axis_1e18_per_ohm_m_s": {"a": {"300 K": [0.0055, 0.054, 0.45, 0.97], "600 K": [0.0032, 0.032, 0.28, 1.8], "900 K": [0.0027, 0.026, 0.26, 2.4]}, "b": {"300 K": [0.0063, 0.062, 0.56, 1.4], "600 K": [0.004, 0.039, 0.36, 1.6], "900 K": [0.0028, 0.028, 0.26, 1.7]}, "c": {"300 K": [0.061, 0.61, 5.9, 48], "600 K": [0.053, 0.53, 5.2, 41], "900 K": [0.043, 0.43, 4.2, 32]}}, "fermi_level_below_the_valence_band_top_eV": {"300 K": [-0.11, -0.05, 0.02, 0.18], "600 K": [-0.27, -0.15, -0.03, 0.16], "900 K": [-0.46, -0.29, -0.1, 0.12]}, "conductivity_mass_in_electron_masses": {"300 K": [1.2, 1.2, 1.2, 1.7], "600 K": [1.4, 1.4, 1.4, 1.9], "900 K": [1.7, 1.8, 1.8, 2.3]}, "seebeck_mass_in_electron_masses": {"300 K": [1.8, 1.8, 1.9, 1.3], "600 K": [1.7, 1.7, 1.7, 1.4], "900 K": [1.6, 1.6, 1.6, 1.5]}, "highest_power_factor_over_relaxation_time_1e10_W_per_m_K2_s": {"300 K": 8.4, "600 K": 15, "900 K": 20}, "doping_at_that_power_factor_per_cm3": {"300 K": 2e+20, "600 K": 3e+20, "900 K": 4e+20}, "seebeck_coefficient_at_that_power_factor_microvolt_per_K": {"300 K": 156, "600 K": 175, "900 K": 180}, "gap_of_these_bands_eV": 3.06}, "structure": {"cell": {"a": 11.137, "b": 13.865, "c": 6.699}, "sites": [["La", "4a", 0, 0.1043, 0], ["La", "8b", 0.1857, 0.3983, 0.07], ["Al", "4a", 0, 0.3037, 0.6166], ["S", "4a", 0, 0.2841, 0.2827], ["S", "4a", 0, 0.4567, 0.744], ["S", "8b", 0.1596, 0.2391, 0.7747], ["S", "8b", 0.1606, 0.0219, 0.2862]], "relaxed_in": "r²SCAN+rVV10", "starting_structure": "a calculated one from the Open Quantum Materials Database"}, "ground_state": {"method": "r²SCAN+rVV10", "program": "dft", "energy_above_hull_meV_per_atom": 18, "magnetic_order": "none"}, "notes_on_the_results": {"notes": ["The bands are r²SCAN's, corrected by a fit to HSE06's own levels at 35 k-points. Near the edges the fit misses a point that is left out of it by about 2 meV, on average.", "The bands have a gap of 3.06 eV, against a gap of 2.54 eV in r²SCAN with spin–orbit coupling. HSE06 places f bands only roughly, so these results would be unreliable if the narrow f bands of La lay near a band edge, which this calculation doesn't tell.", "Within 0.3 eV of their top, the valence bands have maxima at the zone-boundary point k = (0, 1, 0) (one valley) and at the zone-boundary point k = (0, 1, 0) (one valley, 0.22 eV lower). Here k is in the reciprocal axes of the conventional cell. Valleys with a barrier of under 15 meV between them count as one.", "The values without an axis are for grains of all orientations side by side. It can conduct under 5% as well along a and along b as it does at best, so the coefficient there is of little use."]}, "run_times": {"this_property": ["r²SCAN single point (20 atoms, 16 k-points): 13 s on 4 vCPUs (AMD EPYC).", "r²SCAN single point (20 atoms, 90 k-points): 18 s on 16 vCPUs (AMD EPYC).", "r²SCAN single point with band energies, 2 runs (20 atoms, 16 k-points): 15 s (bands at 26 k-points) and 20 s (bands at 47 k-points) on 16 vCPUs (AMD EPYC).", "r²SCAN+SOC single point with band energies, 6 runs (20 atoms, 16 k-points): from 32 s (bands at 20 k-points) to 2.0 min (bands at 53 k-points) on 16 vCPUs, summing to 7.1 min.", "Gaussian-process model of a hybrid's correction to the bands, 3 runs: 1 to 3 s each on 4 vCPUs (AMD EPYC), summing to 6 s.", "HSE06+SOC single point with band energies, 2 runs (20 atoms, 8 k-points, light settings): 5.7 min (bands at 18 k-points) and 5.9 min (bands at 12 k-points) on 32 vCPUs (Intel Xeon).", "BoltzTraP2, band interpolation and Boltzmann transport (20 atoms, 38 bands, 162 irreducible k-points): 6 s on 4 vCPUs (AMD EPYC).", "BoltzTraP2, band interpolation and search for valleys (20 atoms, 38 bands, 162 irreducible k-points): 3 s on 4 vCPUs (AMD EPYC).", "Together these used 8.3 vCPU-hours."]}}